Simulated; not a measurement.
{"formula": "Y2MgIn", "space_group": "P4/mmm", "property": "relaxed structure and formation energy", "method": {"name": "r²SCAN", "program": "dft", "known_error": "On alloys and other crystals with few anions or none in our tests, it missed measured formation enthalpies by 0.05 eV per atom and volumes by 1.5% on average. Its competing phases and elements may have used any of our builds. Put on one zero, their energies agreed within 0.13 meV per atom in nine of ten, but about one magnetic run in fifty ended in another state."}, "notes": ["A learned potential took the relaxation's first steps, and DFT finished it. No distortion of lower symmetry was looked for, except any that an order of spins or orbitals brings, so the crystal may be unstable against one.", "The hull is built from a list of measured and predicted phases of these elements, in the same method. Most of those were relaxed by a learned potential and then loosely by DFT, which in a few left the potential's cell as it was.", "In our tests the cohesive energies of 22 transition metals missed by 0.4 eV per atom on average, and a compound carries its elements' errors in proportion.", "The states at the Fermi level are averaged over about 0.1 eV.", "The formation energy is relative to hcp Y (ferromagnetic in r²SCAN, unlike the real metal; the moments lower that metal by about 40 meV per Y atom), hcp Mg and tetragonal In."], "structure": {"cell": {"a": 3.808, "c": 7.411}, "sites": [["Y", "2g", 0, 0, 0.2503], ["Mg", "1c", 0.5, 0.5, 0], ["In", "1d", 0.5, 0.5, 0.5]], "relaxed_in": "r²SCAN", "before_relaxation": {"source": "a calculated one from the Open Quantum Materials Database", "space_group": "P4/mmm", "cell": {"a": 3.792, "c": 7.439}, "sites": [["Y", "2g", 0, 0, 0.2485], ["Mg", "1c", 0.5, 0.5, 0], ["In", "1d", 0.5, 0.5, 0.5]]}}, "values": {"formation_energy_eV_per_atom": -0.396, "energy_above_hull_meV_per_atom": 23, "cohesive_energy_eV_per_atom": 3.48, "band_gap_eV": 0.0, "states_at_fermi_level_per_eV_per_atom": 0.69, "unenhanced_sommerfeld_coefficient_mJ_per_K2_per_mol_of_atoms": 1.62, "density_g_per_cm3": 4.9, "volume_Å3_per_atom": 26.87, "magnetic_order": "none", "dimensions_of_bonding": 3, "is_polar": false, "nearest_neighbours_Å": {"Y–In": 3.27, "Y–Mg": 3.27}, "neighbours": {"Y": "4 In at 3.27 Å, 4 Mg at 3.27 Å and 6 Y (1 at 3.70, 1 at 3.71 and 4 at 3.81 Å)", "Mg": "8 Y at 3.27 Å and 2 In at 3.71 Å", "In": "8 Y at 3.27 Å and 2 Mg at 3.71 Å"}, "shortest_distances_of_other_pairs_Å": {"Mg–Mg": 3.81, "In–In": 3.81}, "lowest_mixture_of_other_formulas": [{"formula": "Y3Mg2In", "space_group": "P-3m1", "share_of_atoms": 0.6, "formation_energy_eV_per_atom": -0.32, "structure_is_from": "Alexandria"}, {"formula": "Y3In2", "space_group": "I4/mcm", "share_of_atoms": 0.25, "formation_energy_eV_per_atom": -0.592, "structure_is_by_analogy": true}, {"formula": "YMgIn", "space_group": "P-62m", "share_of_atoms": 0.15, "formation_energy_eV_per_atom": -0.524, "structure_is_from": "the Materials Project"}], "energy_above_that_mixture_meV_per_atom": 23}, "notes_on_the_results": {"notes": ["Another structure of this formula, one built by analogy with a form of Dy₂MgIn, in space group Fm-3m, lies 23 meV per atom below the crystal. That structure has a formation energy of −0.419 eV per atom and 26.6 Å³ per atom, and is listed with 4 atoms in its primitive cell. On its own mesh of k-points, that structure's gap is zero in r²SCAN.", "No lower state came from starting with parallel or opposed spins."]}, "run_times": {"relaxation_and_ground_state": ["The learned potential PET-MAD, first guess at the structure, which DFT may not use (4 atoms): 18 s on 4 vCPUs (AMD EPYC).", "r²SCAN single point, 11 runs: from 6 s (4 atoms, 294 k-points, light settings) to 18 s (8 atoms, 196 k-points, spin-polarised, light settings) on 4 vCPUs (Intel Xeon), summing to 2.1 min.", "r²SCAN relaxation (4 atoms, 384 k-points, 5 steps): 13 s on 4 vCPUs (Intel Xeon).", "r²SCAN relaxation (4 atoms, 1,960 k-points, 5 steps): 15 s on 16 vCPUs (Intel Xeon).", "r²SCAN single point with band energies (4 atoms, 400 k-points, bands at 205 k-points): 14 s on 4 vCPUs (Intel Xeon).", "Together these used 16 vCPU-minutes."]}}